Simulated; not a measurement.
{"material": "R-3c InF₃(10-14) on F-43m ZnTe(110)", "family": "junctions of semiconductors and insulators", "design": {"substrate": "ZnTe", "film": "InF3", "fit": 1}, "method": "One abrupt interface between two stoichiometric slabs in vacuum, at 0 K, with the film strained to the substrate. Indices are on the axes of each space group's standard setting. Each crystal was relaxed beforehand in r²SCAN+rVV10 in VASP. The learned potential PET-MAD ranked its faces and endings, and with D3 chose the arrangement, and but for magnetic metals and some other magnets set the film's thinning and inner displacements and each slab's far face, which DFT holds as they are. r²SCAN+rVV10 in our DFT code (PAW, 480 eV, dipole correction) relaxed up to 6 Å on each side of the interface, and the same atoms of each slab alone, for up to three pairs of endings. The values are those of the pair with the highest work of separation less the cost of its two cuts, which is the potential's less what the bare slabs gain in DFT. Band edges are those of the unstrained bulk crystals in HSE06, plus any spin–orbit shift from r²SCAN in VASP, lined up by the atoms' potentials in each slab's middle, and followed to the interface along any field there.", "check_against_measurements": {"summary": "The valence offsets were compared with published measurements on 103 pairs, whatever face was measured, and the conduction offsets on 40, many of them derived from measured gaps. They were 0.91 and 0.93 eV off (root mean square). Half of the valence offsets were within 0.38 eV, but 19 missed by over 1 eV, and the worst by 3.9 eV. Sorted afterwards, those with a face that is said to be made neutral by a partly filled plane, or with a warning of a field, did no better than predicting no change, and those with a gap of over 6 eV were about 1.2 eV off. The work and the dipole are unchecked. About a fifth of the library was added after this comparison: most of its magnets, ordered alloys and semimetals, every crystal of over 24 atoms, and those with Pr, Nd or a noble gas.", "properties": {"valence offset": {"bar": "missed, with a mean error in a change of 0.92 eV, against a bar of 0.35 and 1.76 for predicting no change", "least_change_taken_as_resolved": "0.95 eV"}, "conduction offset": {"bar": "missed, with a mean error in a change of 0.70 eV, against a bar of 0.35 and 1.42 for predicting no change", "least_change_taken_as_resolved": "0.95 eV"}}}, "known_limit": "Our DFT code often warns that a k-mesh, which is shifted off Γ, lacks the crystal's symmetry. For 107 bulk crystals with that warning, the HSE06 gaps were within 0.1 eV of VASP's. Its effect on the slabs is untested.", "warnings": ["Nothing tests how far the two crystals would react in time, or whether this interface could be grown. Other faces, endings or oxygen contents can give very different values."], "caution": "Some of these results are doubtful; see the notes after them.", "substrate": {"formula": "ZnTe", "space_group": "F-43m", "lattice_lengths_A": [6.085, 6.085, 6.085], "face": "(110)", "cells_in_the_ending": 1, "outer_planes_before_relaxing": "ZnTe, ZnTe at 2.2 Å", "on_the_relaxed_bare_face": "each element's outermost atom lies at a depth of 0.0 Å for Te and 0.7 Å for Zn", "hse06_gap_eV": 2.03, "r2scan_rvv10_gap_without_spin_orbit_coupling_eV": 1.83, "spin_orbit_coupling_included": true, "bare_ionisation_energy_eV": 5.37, "bare_electron_affinity_eV": 3.34}, "film": {"formula": "InF3", "space_group": "R-3c", "lattice_lengths_A": [5.083, 5.083, 14.821], "face": "(10-14)", "cells_in_the_ending": 1, "outer_planes_before_relaxing": "F₂, In₂F₂ at 1.0 Å, F₂ at 1.9 Å, F₂ at 2.8 Å", "on_the_relaxed_bare_face": "each element's outermost atom lies at a depth of 0.0 Å for F and 1.6 Å for In", "note": "The lattice lengths are the unstrained crystal's, and the bare levels the strained film's.", "hse06_gap_eV": 6.44, "r2scan_rvv10_gap_without_spin_orbit_coupling_eV": 5.04, "spin_orbit_coupling_included": true, "bare_ionisation_energy_eV": 11.95, "bare_electron_affinity_eV": 5.51}, "fit": "2 cells of InF₃(10-14) on 3 of ZnTe(110), with [20-2-1] along [1-1-2], in 78.6 Å² and 166 atoms; the film is strained by +3.7% and −2.9% in the plane and −1.2% along its normal", "values": {"valence_offset_eV": -5.37, "conduction_offset_eV": -0.97, "work_of_separation_J_per_m2": 0.8, "shortest_distance_across_A": 2.01, "interface_dipole_eV": 1.21, "alignment": "staggered (type II), with the lower conduction edge in InF₃ and the higher valence edge in ZnTe"}, "standard_errors": {}, "definitions": {"valence_offset_eV": "The film's valence edge less the substrate's.", "conduction_offset_eV": "The film's conduction edge less the substrate's.", "work_of_separation_J_per_m2": "The energy to part the interface into two relaxed slabs, with the film still strained.", "shortest_distance_across_A": "The shortest distance between an atom of the substrate and one of the film.", "interface_dipole_eV": "How far joining raises the film's levels against the substrate's, from where a common vacuum level puts them."}, "search": ["the learned potential PET-MAD, with D3's dispersion, relaxed 32 placings, and has a work of separation of 0.90 J/m² for this one", "ZnTe ends, before relaxing and in one cell of its face, in ZnTe, ZnTe at 2.2 Å", "InF₃ ends, before relaxing and in one cell of its face, in F₂, In₂F₂ at 1.0 Å, F₂ at 1.9 Å, F₂ at 2.8 Å"], "other_endings": [], "bonding": "shortest distance across 2.01 Å (F–Zn, the film's atom first); contacts within 1.17 times their covalent radii and 0.7 Å of both atoms' shortest: F–Zn 3.8 per nm² at 2.01–2.05 Å, In–Te 2.5 per nm² at 2.83–2.90 Å", "structure": {"cell_A": [[4.303, 6.085, 0.0], [-8.606, 6.085, 0.0], [0.0, 0.0, 51.84]], "symbols": "Zn Te Zn Te Zn Te Zn Te Zn Te Zn Te Zn Te Zn Te Zn Te Zn Te Zn Te Zn Te Zn Te Zn Te Zn Te Zn Te Zn Te Zn Te Zn Te Zn Te Zn Te Zn Te Zn Te Zn Te Zn Te Zn Te Zn Te F F In In F F F F F F In In F F F F F F In In F F F F F F In In F F F F F F In In F F F F F F In In F F F F F F In In F F F F F F In In F F F F F F In In F F F F F F In In F F F F F F In In F F F F F F In In F F F F F F In In F F F F F F In In F F F F", "substrate_atoms": 54, "positions_from_the_learned_potential_A": [[-4.31, 5.62, 7.27], [-2.15, 10.49, 6.55], [-2.15, 9.14, 8.81], [-4.31, 7.61, 8.91], [-4.3, 12.16, 11.06], [-2.15, 10.63, 11.01], [-2.15, 9.13, 13.18], [-4.3, 7.61, 13.18], [-4.3, 6.09, 15.33], [-2.15, 10.65, 15.33], [-2.15, 9.13, 17.48], [-4.3, 7.61, 17.48], [-4.3, 6.03, 19.62], [-2.18, 10.64, 19.66], [-2.19, 9.04, 21.81], [-4.35, 7.58, 21.72], [-4.43, 6.07, 23.87], [-2.13, 10.48, 24.05], [-4.31, 11.7, 7.27], [2.15, 4.4, 6.55], [2.15, 3.06, 8.81], [-0.0, 1.53, 8.91], [0.0, 6.07, 11.06], [2.15, 4.55, 11.01], [-6.45, 9.13, 13.18], [-0.0, 1.52, 13.18], [0.0, 0.0, 15.33], [2.15, 4.56, 15.33], [2.15, 3.04, 17.48], [-0.0, 1.52, 17.48], [-0.02, 0.02, 19.68], [2.15, 4.58, 19.56], [2.15, 3.07, 21.7], [0.0, 1.53, 21.83], [-4.33, 11.93, 23.77], [2.17, 4.38, 23.87], [-0.01, 5.62, 7.27], [-2.15, 4.4, 6.55], [-2.15, 3.06, 8.81], [-0.0, 7.61, 8.91], [-4.3, 6.07, 11.06], [-2.15, 4.55, 11.01], [-2.15, 3.04, 13.18], [0.0, 7.61, 13.18], [-0.0, 6.09, 15.33], [-2.15, 4.56, 15.33], [-2.15, 3.04, 17.48], [-0.0, 7.61, 17.48], [-0.0, 6.08, 19.62], [-2.13, 4.54, 19.66], [-2.14, 3.06, 21.9], [0.02, 7.65, 21.69], [0.17, 6.0, 23.74], [-2.15, 4.75, 24.0], [-4.17, 10.89, 44.68], [0.3, 4.71, 45.29], [-4.61, 8.78, 43.77], [-6.96, 5.49, 43.5], [-6.4, 7.4, 43.88], [1.63, 6.47, 43.24], [-0.78, 2.15, 42.68], [-5.82, 10.02, 42.68], [0.09, 4.71, 41.95], [-8.05, 5.85, 41.81], [-0.32, 1.36, 40.79], [1.83, 4.38, 40.86], [2.21, 6.4, 40.69], [1.47, 2.35, 40.82], [-4.98, 10.07, 39.88], [-1.3, 2.95, 39.9], [0.26, 0.5, 39.01], [0.86, 4.65, 39.02], [-4.38, 9.28, 38.04], [-6.52, 6.24, 38.04], [-6.16, 8.26, 38.05], [1.71, 7.26, 38.04], [-0.41, 2.85, 37.07], [3.3, 4.77, 37.07], [0.53, 5.44, 36.21], [-7.48, 6.54, 36.22], [0.19, 2.04, 35.24], [2.34, 5.09, 35.24], [2.71, 7.11, 35.25], [1.97, 3.07, 35.24], [-4.45, 10.83, 34.27], [-0.74, 3.62, 34.27], [0.79, 1.24, 33.41], [1.39, 5.4, 33.42], [-3.85, 10.02, 32.44], [-6.0, 6.98, 32.44], [-5.64, 9.0, 32.45], [-2.07, 1.92, 32.44], [0.12, 3.59, 31.47], [3.82, 5.52, 31.47], [1.06, 6.16, 30.58], [-6.92, 7.33, 30.56], [0.67, 2.82, 29.65], [2.91, 5.81, 29.69], [-1.08, 1.76, 29.6], [2.49, 3.78, 29.51], [-3.91, 11.63, 28.6], [-0.43, 4.22, 28.54], [1.29, 2.11, 27.72], [2.04, 6.01, 27.83], [-3.24, 10.89, 26.79], [-5.42, 7.85, 27.07], [-5.03, 9.82, 26.78], [-2.08, 2.47, 26.72], [0.36, 5.13, 26.13], [-8.39, 6.38, 25.69], [0.13, 7.85, 44.68], [-4.01, 7.75, 45.29], [-0.31, 5.74, 43.77], [-2.65, 2.44, 43.5], [-2.1, 4.36, 43.88], [-2.67, 9.51, 43.24], [-5.08, 5.19, 42.68], [-1.52, 6.98, 42.68], [-4.21, 7.75, 41.95], [-3.74, 2.81, 41.81], [-4.63, 4.4, 40.79], [-2.48, 7.43, 40.86], [-2.09, 9.44, 40.69], [-2.84, 5.39, 40.82], [-0.68, 7.03, 39.88], [-5.61, 5.99, 39.9], [-4.04, 3.54, 39.01], [-3.44, 7.69, 39.02], [-0.07, 6.23, 38.04], [-2.22, 3.19, 38.04], [-1.86, 5.21, 38.05], [-2.59, 10.3, 38.04], [-4.71, 5.89, 37.07], [-1.01, 7.82, 37.07], [-3.78, 8.48, 36.21], [-3.18, 3.5, 36.22], [-4.11, 5.08, 35.24], [-1.96, 8.13, 35.24], [-1.6, 10.15, 35.25], [-2.33, 6.11, 35.24], [-0.14, 7.79, 34.27], [-5.05, 6.67, 34.27], [-3.51, 4.29, 33.41], [-2.91, 8.44, 33.42], [0.45, 6.98, 32.44], [-1.7, 3.94, 32.44], [-1.33, 5.96, 32.45], [-6.37, 4.96, 32.44], [-4.18, 6.64, 31.47], [-0.48, 8.56, 31.47], [-3.31, 9.26, 30.57], [-2.62, 4.15, 30.58], [-3.59, 5.74, 29.72], [-1.5, 8.83, 29.67], [-5.41, 4.77, 29.67], [-1.82, 6.79, 29.73], [0.2, 8.37, 28.56], [-4.33, 7.46, 28.73], [-3.28, 4.9, 27.83], [-2.41, 9.25, 27.77], [0.62, 7.17, 26.94], [-1.54, 4.49, 26.78], [-1.4, 6.64, 27.04], [-5.77, 5.84, 27.01], [-4.52, 7.47, 25.27], [0.35, 7.56, 24.94]], "relaxed_positions_A": [[-4.31, 5.62, 7.27], [-2.15, 10.49, 6.55], [-2.15, 9.14, 8.81], [-4.31, 7.61, 8.91], [-4.3, 12.16, 11.06], [-2.15, 10.63, 11.01], [-2.15, 9.13, 13.18], [-4.3, 7.61, 13.18], [-4.3, 6.09, 15.33], [-2.15, 10.65, 15.33], [-2.15, 9.13, 17.48], [-4.3, 7.61, 17.48], [-4.3, 6.03, 19.6], [-2.18, 10.64, 19.68], [-2.19, 9.02, 21.78], [-4.35, 7.57, 21.72], [-4.42, 6.05, 23.83], [-2.11, 10.45, 24.08], [-4.31, 11.7, 7.27], [2.15, 4.4, 6.55], [2.15, 3.06, 8.81], [-0.0, 1.53, 8.91], [0.0, 6.07, 11.06], [2.15, 4.55, 11.01], [-6.45, 9.13, 13.18], [0.0, 1.52, 13.18], [0.0, 0.0, 15.33], [2.15, 4.56, 15.33], [2.15, 3.04, 17.48], [0.0, 1.52, 17.48], [-0.01, 0.03, 19.66], [2.15, 4.57, 19.6], [2.16, 3.09, 21.74], [0.02, 1.52, 21.84], [-4.32, 11.93, 23.76], [2.19, 4.34, 23.97], [-0.01, 5.62, 7.27], [-2.15, 4.4, 6.55], [-2.15, 3.06, 8.81], [-0.0, 7.61, 8.91], [-4.3, 6.07, 11.06], [-2.15, 4.55, 11.01], [-2.15, 3.04, 13.18], [0.0, 7.61, 13.18], [0.0, 6.09, 15.33], [-2.15, 4.56, 15.33], [-2.15, 3.04, 17.48], [0.0, 7.61, 17.48], [0.01, 6.08, 19.59], [-2.13, 4.54, 19.68], [-2.13, 3.03, 21.87], [0.03, 7.64, 21.68], [0.21, 5.97, 23.67], [-2.14, 4.74, 23.98], [-4.17, 10.9, 44.67], [0.29, 4.72, 45.28], [-4.61, 8.8, 43.76], [-6.96, 5.5, 43.5], [-6.41, 7.42, 43.88], [1.63, 6.49, 43.23], [-0.78, 2.17, 42.67], [-5.82, 10.04, 42.67], [0.09, 4.73, 41.94], [-8.05, 5.87, 41.8], [-0.33, 1.37, 40.78], [1.82, 4.4, 40.85], [2.21, 6.42, 40.68], [1.46, 2.36, 40.81], [-4.99, 10.09, 39.87], [-1.31, 2.96, 39.89], [0.26, 0.52, 39.0], [0.86, 4.67, 39.01], [-4.38, 9.29, 38.03], [-6.53, 6.25, 38.04], [-6.17, 8.27, 38.04], [1.71, 7.28, 38.03], [-0.41, 2.87, 37.06], [3.29, 4.79, 37.06], [0.52, 5.45, 36.2], [-7.48, 6.56, 36.21], [0.19, 2.06, 35.23], [2.34, 5.1, 35.23], [2.7, 7.12, 35.24], [1.97, 3.08, 35.23], [-4.45, 10.84, 34.26], [-0.75, 3.64, 34.26], [0.79, 1.26, 33.4], [1.39, 5.41, 33.41], [-3.85, 10.03, 32.43], [-6.0, 6.99, 32.43], [-5.64, 9.01, 32.44], [-2.07, 1.93, 32.43], [0.11, 3.61, 31.46], [3.82, 5.53, 31.46], [1.1, 6.15, 30.62], [-6.96, 7.36, 30.6], [0.65, 2.85, 29.61], [2.94, 5.81, 29.65], [-1.08, 1.76, 29.68], [2.48, 3.79, 29.59], [-3.89, 11.64, 28.59], [-0.52, 4.21, 28.56], [1.3, 2.14, 27.74], [2.04, 6.04, 27.85], [-3.22, 10.91, 26.72], [-5.43, 7.88, 27.0], [-5.01, 9.85, 26.87], [-2.11, 2.46, 26.75], [0.37, 5.12, 26.22], [-8.34, 6.45, 25.69], [0.13, 7.86, 44.67], [-4.01, 7.77, 45.28], [-0.31, 5.76, 43.76], [-2.66, 2.46, 43.5], [-2.1, 4.37, 43.88], [-2.67, 9.53, 43.23], [-5.08, 5.21, 42.67], [-1.52, 6.99, 42.67], [-4.21, 7.77, 41.94], [-3.75, 2.82, 41.8], [-4.63, 4.42, 40.78], [-2.48, 7.44, 40.85], [-2.09, 9.46, 40.68], [-2.84, 5.41, 40.81], [-0.68, 7.04, 39.87], [-5.61, 6.01, 39.89], [-4.04, 3.56, 39.0], [-3.44, 7.71, 39.01], [-0.08, 6.25, 38.03], [-2.22, 3.21, 38.04], [-1.86, 5.23, 38.04], [-2.6, 10.32, 38.03], [-4.71, 5.91, 37.06], [-1.01, 7.83, 37.06], [-3.78, 8.49, 36.2], [-3.18, 3.52, 36.21], [-4.12, 5.1, 35.23], [-1.96, 8.14, 35.23], [-1.6, 10.16, 35.24], [-2.33, 6.13, 35.23], [-0.15, 7.8, 34.26], [-5.05, 6.68, 34.26], [-3.52, 4.3, 33.4], [-2.92, 8.45, 33.41], [0.45, 6.99, 32.43], [-1.7, 3.95, 32.43], [-1.34, 5.97, 32.44], [-6.37, 4.98, 32.43], [-4.19, 6.65, 31.46], [-0.49, 8.57, 31.46], [-3.29, 9.26, 30.6], [-2.66, 4.2, 30.62], [-3.61, 5.78, 29.66], [-1.5, 8.84, 29.63], [-5.41, 4.78, 29.75], [-1.84, 6.81, 29.8], [0.21, 8.32, 28.59], [-4.33, 7.5, 28.69], [-3.3, 4.86, 27.84], [-2.38, 9.29, 27.77], [0.6, 7.15, 26.91], [-1.57, 4.48, 26.73], [-1.43, 6.64, 27.1], [-5.77, 5.87, 27.11], [-4.47, 7.46, 25.26], [0.32, 7.54, 24.93]], "largest_force_eV_per_A": 0.064}, "notes_on_the_results": {"warnings": ["The joined cell has rearranged, moving an atom of F in InF₃ by 2.0 Å, and another search could end elsewhere.", "Alone, the slab of InF₃ has rearranged, moving an atom of F by 1.2 Å, much as in the joined cell. Its bare levels are that slab's, and the work is measured against it.", "The calculated cell of InF₃ differs in shape from its measured one by over 5%, so the fit and the strains may not be the real crystal's."]}, "run_times": ["structure search with the learned potential PET-MAD and D3 (166 atoms): 563 s on 16 vCPUs (AMD EPYC).", "r²SCAN+rVV10 potentials and edges of a bulk crystal in our DFT code, 2 runs (2 to 8 atoms): 4 to 10 s each on 16 vCPUs (AMD EPYC).", "HSE06 band edges of a bulk crystal in our DFT code, 2 runs (2 to 8 atoms): 8 to 26 s each on 16 vCPUs (Intel Xeon).", "r²SCAN+rVV10 relaxation of a slab in our DFT code, 3 runs (54 to 166 atoms): 25 to 590 s each on 16 vCPUs (AMD EPYC, Intel Xeon).", "r²SCAN+rVV10 single point of a slab in our DFT code, 3 runs (54 to 166 atoms): 37 to 268 s each on 16 vCPUs (AMD EPYC)."]}